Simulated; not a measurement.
{"formula": "C20H26MnN4O12S2", "space_group": "P-1", "property": "magnetic ground state among collinear orders", "method": {"name": "r²SCAN+rVV10", "program": "dft", "known_error": "On insulators without a U in our tests, it told rightly whether a magnet has a net moment or is an antiferromagnet in 124 of 135, missed measured ordered moments by 0.4 μB on average, and gave an order to 9 of 22 that really have none. Its competing phases and elements may have used any of our builds. Put on one zero, their energies agreed within 0.13 meV per atom in nine of ten, but about one magnetic run in fifty ended in another state."}, "notes": ["The moments are spins alone, and a site's is that within a sphere whose radius is about 0.4 of its atom's shortest bond.", "Without a U, the gap in r²SCAN+rVV10 of a compound with moments on an open d shell can be several times too narrow."], "caution": "Some of these results are doubtful; see the notes after them.", "structure": {"cell": {"a": 6.768, "b": 9.286, "c": 9.921, "alpha": 74.83, "beta": 89.73, "gamma": 76.76}, "sites": [["N", "2i", 0.0319, 0.8006, 0.199], ["N", "2i", 0.4138, 0.3769, 0.8531], ["H", "2i", 0.0147, 0.0572, 0.6683], ["H", "2i", 0.0389, 0.2547, 0.4584], ["H", "2i", 0.072, 0.4206, 0.2907], ["H", "2i", 0.0835, 0.6355, 0.0897], ["H", "2i", 0.1004, 0.8387, 0.819], ["H", "2i", 0.2383, 0.0178, 0.4441], ["H", "2i", 0.3086, 0.8829, 0.8403], ["H", "2i", 0.3475, 0.603, 0.8606], ["H", "2i", 0.3709, 0.963, 0.5859], ["H", "2i", 0.3776, 0.3427, 0.9595], ["H", "2i", 0.4031, 0.7015, 0.6099], ["H", "2i", 0.4538, 0.7714, 0.4133], ["H", "2i", 0.4789, 0.1533, 0.8376], ["Mn", "1a", 0, 0, 0], ["C", "2i", 0.0004, 0.8265, 0.3251], ["C", "2i", 0.0081, 0.562, 0.4374], ["C", "2i", 0.0131, 0.287, 0.5554], ["C", "2i", 0.0474, 0.5343, 0.3065], ["C", "2i", 0.0562, 0.6553, 0.1919], ["C", "2i", 0.3922, 0.5271, 0.7939], ["C", "2i", 0.4258, 0.579, 0.6547], ["C", "2i", 0.4668, 0.272, 0.7811], ["C", "2i", 0.4821, 0.4735, 0.5751], ["C", "2i", 0.5019, 0.3173, 0.641], ["O", "2i", 0.1295, 0.1538, 0.2739], ["O", "2i", 0.194, 0.8479, 0.8901], ["O", "2i", 0.2439, 0.0869, 0.0601], ["O", "2i", 0.2798, 0.9337, 0.5283], ["O", "2i", 0.3024, 0.3166, 0.109], ["O", "2i", 0.4892, 0.0644, 0.2443], ["S", "2i", 0.2912, 0.1556, 0.1725]], "relaxed_in": "r²SCAN+rVV10", "starting_structure": "a measured one from the Crystallography Open Database"}, "values": {"magnetic_order": "ferromagnetic", "kind_of_order_is_decided_in_this_method": false, "net_moment_μB_per_formula_unit": 5.0, "magnetisation_T": 0.1, "site_moments_μB": {"Mn": 4.22}, "list_of_orders": [{"order": "spins opposed in all of the Mn–Mn pairs at 6.77 Å, all at 9.29 Å and none at 9.92 Å", "energy_meV_per_magnetic_atom": -0.1}, {"order": "spins opposed in all of the Mn–Mn pairs at 6.77 Å, none at 9.29 Å and all at 9.92 Å", "energy_meV_per_magnetic_atom": -0.1}, {"order": "spins opposed in none of the Mn–Mn pairs at 6.77 Å, none at 9.29 Å and all at 9.92 Å", "energy_meV_per_magnetic_atom": -0.1}, {"order": "spins opposed in none of the Mn–Mn pairs at 6.77 Å, all at 9.29 Å and none at 9.92 Å", "energy_meV_per_magnetic_atom": -0.1}, {"order": "parallel spins", "energy_meV_per_magnetic_atom": 0}]}, "ground_state": {"method": "r²SCAN+rVV10", "program": "dft", "energy_above_hull_meV_per_atom": 169}, "notes_on_the_results": {"notes": ["By their coarse meshes of k-points, the list's energies can be several meV off.", "The lowest orders that were compared lie within 1 meV per magnetic atom of each other, so in this method the crystal would order only below about 10 K, if at all, unless other pairs of spins couple more strongly.", "The magnetic order is undecided, since the lowest states are too close to rank with confidence. One of them has opposed spins and no net moment, and the values are for another.", "No state is clearly lower than this one, of those found from eight collinear starts. The list's distances and energies, per Mn, are from rougher runs with fewer k-points, on the structure relaxed from parallel spins. With the full k-points, and relaxed only where that promised a gain, the best other state lies 0.1 meV per Mn lower. That is so slight that parallel spins are shown by convention. The list leaves out further states, from 0.0 up.", "Holding a net 1 μB per Mn in place of 5 costs 2.0 eV with no atom moved, so that wasn't relaxed. Holding a net 3 μB per Mn in place of 5 costs 1.7 eV with no atom moved, so that wasn't relaxed."]}}